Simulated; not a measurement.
{"formula": "BiScO4", "space_group": "Cmmm", "property": "refractive index and optical absorption", "method": {"name": "r²SCAN by independent particles, moved to HSE06's gap, without excitons, local fields, phonons or spin–orbit coupling", "program": "dft", "known_error": "In our tests on 54 crystals with direct gaps over 1.2 eV, it missed the refractive index measured below the gap by 3% on average, while Abbe numbers were about a quarter too high, and absorption near the edge was often only half the measured."}, "notes": ["The onsets share the error of HSE06's gap. In our tests on 150 semiconductors to which it gave 1 to 4 eV, HSE06 missed the measured gap by 0.3 eV on average, and was up to about 1 eV too narrow in ionic ones.", "The remaining notes are on the crystal's structure and ground state.", "The ground state's two gaps alone don't show whether spin–orbit coupling has inverted the bands."], "caution": "Some of these results are doubtful; see the notes after them.", "structure": {"cell": {"a": 6.735, "b": 6.992, "c": 3.282}, "sites": [["Bi", "2a", 0, 0, 0], ["Sc", "2c", 0.5, 0, 0.5], ["O", "4g", 0.3059, 0, 0], ["O", "4j", 0, 0.1952, 0.5]], "relaxed_in": "r²SCAN", "starting_structure": "a calculated one from the Alexandria database"}, "values": {"refractive_index_at_long_wavelengths": 2.2, "electronic_permittivity": 4.84, "refractive_index_at_589_nm": 2.35, "refractive_index_at_589_nm_by_polarisation": {"along a": 2.46, "along b": 2.24, "along c": 2.33}, "birefringence_at_long_wavelengths": 0.179, "birefringence_at_589_nm": 0.214, "abbe_number": null, "onset_of_direct_absorption_at_1_per_μm_eV": 2.39, "onset_above_band_gap_eV": 0.64, "onset_of_direct_absorption_at_10_per_μm_eV": 3.24, "direct_absorption_at_589_nm_per_μm": 0.06, "efficiency_of_an_ideal_solar_cell_0.5_μm_thick_by_direct_absorption_percent": 10.7}, "ground_state": {"method": "r²SCAN", "program": "dft", "energy_above_hull_meV_per_atom": 22, "magnetic_order": "none"}, "notes_on_the_results": {"notes": ["Every transition is moved up by 1.01 eV, which makes the least direct gap 1.75 eV, as in HSE06. That is also its band gap.", "The transition across r²SCAN's least direct gap, at Γ, is forbidden or nearly so: its Kane energy 2|p|²/m is under 0.01 eV. The first transition at that point whose mean Kane energy is 1 eV or more lies 0.60 eV higher.", "Direct absorption that is under 1 per μm, but can still matter in a thick piece, begins at the least direct gap of 1.75 eV.", "Some polarisation reaches 1 per μm at 2.35 eV, and at 2.67 eV all of them do, a spread of 0.32 eV. By axis, it is first reached at 2.49 eV along a, 2.35 eV along b and 2.67 eV along c.", "Up to 9 eV, the mean ε₂, smoothed, has peaks of 5.1 at 4.8 eV, 2.4 at 6.2 eV and 7.5 at 7.5 eV.", "Light of 589 nm lies above the direct gap, so the index there is the real part of a complex one, which we haven't tested and which can change fast with the wavelength. The mean index rises by 0.1854 from 656 to 486 nm, for an Abbe number of 7.3, which doesn't count, since the crystal absorbs at or near those wavelengths.", "Sunlight (AM1.5G) offers 21.1 mA/cm² above the band gap of 1.75 eV, of which a film 500 nm thick on a mirror, with no reflection at its front, absorbs 8.2. With only the radiative loss of a perfect absorber with that gap, a film's efficiency would be 10.7%. That is as uncertain as the absorption near the edge.", "The shift exceeds the gap that it corrects, so the strength of the absorption near the edge is uncertain. If p, d or f levels of Bi form a band edge, spin–orbit coupling mixes them, which can brighten a weak or forbidden transition, though not one that parity forbids, and can shrink the spread between polarisations.", "Spin–orbit coupling, which is left out, widens the least direct gap by 0.05 eV, and may move the onsets by as much.", "The remaining notes are on the crystal's structure and ground state.", "At its size, the gap in r²SCAN is typically 20 to 40% too narrow, by our tests, and can be under half the real one."]}, "run_times": {"this_property": ["HSE06 single point with band energies (6 atoms, 216 k-points, bands at 1 k-point): 25 s on 16 vCPUs (AMD EPYC).", "r²SCAN single point with independent-particle optics, 2 runs (6 atoms, 448 k-points): 7 s (1 k-point for the optics, 14 empty bands) and 1.9 min (23 empty bands) on 4 vCPUs (AMD EPYC).", "Together these used 15 vCPU-minutes."]}}